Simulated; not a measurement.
{"formula": "Ag2ZnAl", "space_group": "Pmm2", "property": "Bader charges", "method": {"name": "r²SCAN, with Bader's analysis of the density", "program": "our DFT code", "known_error": "In our tests on over 100 crystals, our DFT code's and VASP's mean charges of an element differed by 0.01 e in the median, and by about 0.3 e at most, in perchlorates, where our DFT code's match a calculation with all the electrons."}, "notes": ["Sites are numbered by element in the order of the structure's list, and are given only where an element's atoms differ by 0.05 e or more.", "A Bader charge is not an oxidation state: in a salt it's usually smaller, and in an alloy it also counts how the atoms share the space.", "Our own script averages the atoms' charges, and gives any maximum of the density on a bond between two like atoms of a non-metal or metalloid to those atoms.", "Electrons between the atoms, as in an electride, count as an atom's unless the density has a maximum there."], "caution": "The crystal's structure or ground state is in some doubt; see the notes after the results.", "values": {"mean_charges_e": {"Ag": -0.54, "Zn": 0.03, "Al": 1.05}, "charges_of_unlike_sites_e": {"Ag1": -0.7, "Ag2": -0.38}, "mean_basin_volumes_Å3": {"Ag": 19.1, "Zn": 14.6, "Al": 11.4}}, "structure": {"cell": {"a": 3.104, "b": 3.677, "c": 5.623}, "sites": [["Ag", "1a", 0, 0, 0], ["Ag", "1d", 0.5, 0.5, 0.2831], ["Zn", "1a", 0, 0, 0.5097], ["Al", "1d", 0.5, 0.5, 0.7694]], "relaxed_in": "r²SCAN", "starting_structure": "a calculated one from the Alexandria database"}, "ground_state": {"method": "r²SCAN", "program": "our DFT code", "energy_above_hull_meV_per_atom": 27, "magnetic_order": "none"}, "notes_on_the_results": {"notes": ["The remaining notes are on the crystal's structure and ground state.", "Learned potentials relaxed some other structures of this formula and put them higher, and DFT didn't calculate them, so one may still be lower."]}, "run_times": {"this_property": ["Our DFT code, r²SCAN single point with Bader charges (4 atoms, 3,276 k-points): 37 s on 4 vCPUs (AMD EPYC)."]}}